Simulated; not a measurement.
{"formula": "BaSr3Bi2O", "space_group": "I4mm", "property": "Seebeck coefficient against doping and temperature", "of": {"carriers": "holes"}, "method": {"name": "Boltzmann equation at a constant relaxation time, on HSE06's bands with spin–orbit coupling, as our own script fitted them to its levels and r²SCAN's", "program": "The DFT code and BoltzTraP2 26.3.1", "known_error": "In our tests on 16 doped crystals with gaps under 1 eV in r²SCAN, it missed 66 measured coefficients by 20 μV/K in the median, and nine in ten by under 70. Our checks add no k-points between the lines that a note describes, so a value can occasionally be off by several times what they show, above all where many bands cross near an edge, as in a supercell."}, "notes": ["Each mass is that of one parabolic band with as many holes and the same conductivity or Seebeck coefficient. Those are of the holes alone, and count the undoped crystal's own among them.", "While one sign of carrier conducts, the coefficient depends on how the relaxation time changes with energy, and not on its length. The second set of values has scattering in proportion to the density of states, which in doped crystals missed measurements by more, nearly always falling short, and sometimes had the wrong sign.", "The highest power factor is sought among the dopings of 10¹⁷ to 10²¹ per cm³ that give the coefficient the carriers' own sign, and leave the Fermi level within 0.5 eV of the gap.", "Doping only moves the Fermi level in the static crystal's bands, which is crude at 10²¹ per cm³. Phonon drag and polarons are left out, and whether the crystal can be so doped or so heated isn't calculated.", "The remaining notes are on the crystal's structure and ground state.", "The ground state's two gaps alone don't show whether spin–orbit coupling has inverted the bands.", "Without spin–orbit coupling, the gap in r²SCAN+rVV10 of a compound of Pb, Bi or Po can be far wider than the real one, as it is in PbTe and Bi₂Te₃.", "With spin–orbit coupling a gap in r²SCAN+rVV10 is usually too narrow, unless the bands are inverted, so it needn't be nearer the real one than the gap without."], "caution": "Some of these results are doubtful; see the notes after them.", "values": {"net_doping_per_cm3": [1e+18, 1e+19, 1e+20, 1e+21], "seebeck_coefficient_microvolt_per_K": {"300 K": [376, 189, 43, null], "600 K": [457, 262, 92, null], "900 K": [376, 312, 136, null]}, "seebeck_coefficient_with_scattering_by_density_of_states_microvolt_per_K": {"300 K": [319, 142, 14, null], "600 K": [408, 216, 44, null], "900 K": [265, 257, 75, null]}, "seebeck_coefficient_by_axis_microvolt_per_K": {"a": {"300 K": [376, 189, 43, null], "600 K": [457, 262, 90, null], "900 K": [381, 310, 133, null]}, "c": {"300 K": [null, null, null, null], "600 K": [null, null, 277, null], "900 K": [95, 456, 285, null]}}, "conductivity_over_relaxation_time_1e18_per_ohm_m_s": {"300 K": [0.14, 1.4, 9.6, null], "600 K": [0.12, 1.1, 8.6, null], "900 K": [0.12, 0.93, 7.5, null]}, "conductivity_over_relaxation_time_by_axis_1e18_per_ohm_m_s": {"a": {"300 K": [0.21, 2.0, 14, null], "600 K": [0.17, 1.7, 13, null], "900 K": [0.18, 1.4, 11, null]}, "c": {"300 K": [null, null, null, null], "600 K": [null, null, 0.29, null], "900 K": [0.0067, 0.034, 0.45, null]}}, "undoped_seebeck_coefficient_microvolt_per_K": {"300 K": 73, "600 K": 33, "900 K": 13}, "undoped_seebeck_coefficient_with_scattering_by_density_of_states_microvolt_per_K": {"300 K": -368, "600 K": -187, "900 K": -120}, "undoped_seebeck_coefficient_by_axis_microvolt_per_K": {"a": {"300 K": 118, "600 K": 60, "900 K": 30}, "c": {"300 K": -1030, "600 K": -611, "900 K": -372}}, "undoped_conductivity_over_relaxation_time_1e18_per_ohm_m_s": {"300 K": 2.7e-06, "600 K": 0.0049, "900 K": 0.074}, "undoped_conductivity_over_relaxation_time_by_axis_1e18_per_ohm_m_s": {"a": {"300 K": 3.9e-06, "600 K": 0.0071, "900 K": 0.11}, "c": {"300 K": 3.1e-07, "600 K": 0.0006, "900 K": 0.0096}}, "undoped_carriers_of_each_sign_per_cm3": {"300 K": 9500000000000.0, "600 K": 2.1e+16, "900 K": 3.9e+17}, "fermi_level_below_the_valence_band_top_eV": {"300 K": [-0.05, 0.02, 0.17, null], "600 K": [-0.16, -0.03, 0.15, null], "900 K": [-0.28, -0.11, 0.12, null]}, "conductivity_mass_in_electron_masses": {"300 K": [0.2, 0.21, 0.29, null], "600 K": [0.24, 0.25, 0.33, null], "900 K": [0.3, 0.31, 0.38, null]}, "seebeck_mass_in_electron_masses": {"300 K": [0.4, 0.4, 0.31, null], "600 K": [0.38, 0.38, 0.35, null], "900 K": [0.38, 0.38, 0.38, null]}, "highest_power_factor_over_relaxation_time_1e10_W_per_m_K2_s": {"300 K": 5.0, "600 K": 9.6, "900 K": 14}, "doping_at_that_power_factor_per_cm3": {"300 K": 2e+19, "600 K": 3e+19, "900 K": 6e+19}, "seebeck_coefficient_at_that_power_factor_microvolt_per_K": {"300 K": 157, "600 K": 170, "900 K": 167}, "gap_of_these_bands_eV": 0.68}, "structure": {"cell": {"a": 5.041, "c": 17.966}, "sites": [["Ba", "2a", 0, 0, 0], ["Sr", "2a", 0, 0, 0.3346], ["Sr", "4b", 0, 0.5, 0.1768], ["Bi", "2a", 0, 0, 0.5391], ["Bi", "2a", 0, 0, 0.8094], ["O", "2a", 0, 0, 0.1913]], "relaxed_in": "r²SCAN+rVV10", "starting_structure": "a calculated one, made by putting other elements into a structure from the Materials Project or the Crystallography Open Database and relaxing it with the learned potential PET-OMat"}, "ground_state": {"method": "r²SCAN+rVV10", "program": "dft", "energy_above_hull_meV_per_atom": 0, "magnetic_order": "none"}, "notes_on_the_results": {"notes": ["The bands are r²SCAN's, corrected by a fit to HSE06's own levels at 44 k-points. Near the edges the fit misses a point that is left out of it by about 5 meV, on average.", "The bands have a gap of 0.68 eV, against a gap of 0.54 eV in r²SCAN with spin–orbit coupling. HSE06 was made self-consistent on a thin k-mesh, which can widen a narrow gap by about 0.05 eV.", "Within 0.3 eV of their top, the valence bands have maxima at the zone-boundary point k = (0, 0, 1) (one valley) and at Γ (one valley, 0.25 eV lower). Here k is in the reciprocal axes of the conventional cell. Valleys with a barrier of under 15 meV between them count as one. Where two bands cross, the interpolation can make the crossing look like a valley.", "The sums count the calculated bands' states within 1.2 eV of the band edges, with BoltzTraP2's limit on the Fermi function's argument (fd._FD_XMAX) set to 60. For the second set, our script finds the mean squared velocity at each energy in bins of 0.005 meV, on up to eight randomly shifted k-meshes.", "BoltzTraP2 interpolated the bands from 205 k-points that symmetry leaves distinct, and misses further points near the edges by about 1 meV. The crystal's lattice planes lie up to 9.0 Å apart, so each k-point near a band edge was put on a line of 12 across the zone, at right angles to those planes. As a check, the sums were repeated with lines of half as many, and with a Fourier series that is smoother from one line to the next, each time with other random shifts. That changes the given tables of Seebeck coefficients and conductivities by 5% or less, with a coefficient's size taken as at least 86 μV/K and at most 500. The values along an axis are null wherever it conducts under 2% as well as the best, since the fit's errors of a few meV can exceed the bands' own dispersion along it.", "The undoped crystal's own electrons and holes change the coefficient by 10 μV/K or more up to 10¹⁸ per cm³ at 900 K, and the second set's often at heavier doping and lower temperature too. Those values hang on the gap, and on giving electrons and holes the same relaxation time.", "The undoped values hang on the gap, and the coefficient above all on the assumption that electrons and holes have the same relaxation time. At 300, 600 and 900 K the two sets disagree even in its sign, so the bands alone don't settle it. At 300 and 600 K they hold only for a perfect crystal, since a real one's defects can outnumber so few carriers.", "A Seebeck coefficient is also null where the Fermi level would lie over 0.5 eV beyond the gap, which wasn't calculated.", "The values without an axis are for grains of all orientations side by side. It can conduct under 5% as well along c as it does at best, so the coefficient there is of little use, and a few carriers of the other sign can set it."]}, "run_times": {"this_property": ["r²SCAN single point, 2 runs (7 atoms): 8 s (75 k-points) and 13 s (243 k-points) on 4 vCPUs (AMD EPYC).", "r²SCAN single point with band energies, 4 runs (7 atoms, 75 k-points): from 9 s (bands at 11 k-points) to 20 s (bands at 50 k-points) on 4 vCPUs (AMD EPYC), summing to 47 s.", "r²SCAN+SOC single point with band energies, 4 runs (7 atoms, 75 k-points): from 12 s (bands at 23 k-points) to 17 s (bands at 30 k-points) on 16 vCPUs (AMD EPYC), summing to 59 s.", "r²SCAN+SOC single point with band energies, 2 runs (7 atoms, 75 k-points): 23 s (bands at 6 k-points) and 25 s (bands at 7 k-points) on 4 vCPUs (AMD EPYC).", "Gaussian-process model of a hybrid's correction to the bands, 3 runs: 1 to 2 s each on 4 vCPUs (AMD EPYC), summing to 4 s.", "HSE06+SOC single point with band energies, 2 runs (7 atoms, 25 k-points, light settings): 2.0 min (bands at 17 k-points) and 2.3 min (bands at 21 k-points) on 16 vCPUs (AMD EPYC).", "r²SCAN+SOC single point with band energies (7 atoms, 75 k-points, bands at 97 k-points): 91 s on 16 vCPUs (Intel Xeon).", "BoltzTraP2, band interpolation and Boltzmann transport, 3 runs (7 atoms, 16 bands): from 27 s (205 irreducible k-points) to 49 s (166 irreducible k-points) on 4 vCPUs (AMD EPYC), summing to 1.9 min.", "BoltzTraP2, band interpolation and search for valleys (7 atoms, 16 bands, 114 irreducible k-points): 7 s on 4 vCPUs (AMD EPYC).", "Together these used 2.1 vCPU-hours."]}}